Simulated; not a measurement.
{"series": "Al through monolayer 1H-MoS₂ with two S vacancies, one in each face and as close as they can be, under biaxial tension", "what_changes": "the strain", "about": "These values are gathered from the members' own records, and the series may have further members that aren't given here. A pair of members is compared in the methods that have both. The methods disagree on it if two put it in opposite orders, each by more than any stated margin, and it's otherwise too close to tell if one is within that margin. Signs are counted likewise. A percentage is null where the mean size is within the margin. Agreement between methods doesn't show that they're right.", "quantities": [{"quantity": "the barrier for one neutral atom to pass through, from where it lands on the upper face (0 where it falls into the opening; a low one can hide a deep trap, as it leaves out the energy to get away), in eV", "methods_and_checks": ["Plane-wave PAW DFT in our DFT code, on a neutral, free-standing sheet. r²SCAN+rVV10 (in TaS₂ and NbS₂, rev-vdW-DF2) relaxed the minima and paths, which the learned potential PET-MAD-S 1.6 proposed, and the other functionals are single points at its structures. The barriers are unchecked, as we found no measured one for a metal's passage through a known opening. Against related measurements, mostly on supported sheets or bulk crystals, r²SCAN+rVV10 missed two of our marks. Taking a top under the free atom's energy plus 0.3 eV as passable, it gave 4 of 5 reported outcomes (3 of them inferred with DFT's help), but not the only one that was blocked, Au at bilayer silica. For K on graphene it gave a binding 46% (0.46 eV) stronger, and a height just over 7% lower, than those on graphite, against marks of 25% and 7%. It met our marks on 6 bond lengths in graphene's holes (1.2% off on average; 4 are EXAFS fits of N-doped carbon powders) and on adatoms' sites and magnetism (5 of 6 right, but not Co's site). The search can miss a lower path or minimum. A second one, with other random starts and twice the effort, moved 5 of 58 random cases' barriers by over 0.1 eV: one down by 0.4 eV (53%), and four up by 8 to 14%. Another learned potential led DFT to a barrier over 0.1 eV lower in 2 of 27 (by 4 to 5%), and to such a deeper minimum in 1 of 28 (by 7% of its binding). Cells about twice as large moved 10 barriers by 0.05 eV on average (1.5% of their mean, but 45% of the smallest), and their binding energies by up to 7%, though the cases that depend most on the k-mesh weren't among them. In 4 cases VASP, on the same structures, differed by up to 0.02 eV in the barrier (at most 8%) and up to 0.13 eV in the binding energy (29% of that one)."], "members": [{"member": "0%", "note": "In r²SCAN+rVV10 the cell's moment is 3 μB at the upper landing and 1 at the top, so the barrier assumes that the spin changes freely on the way.", "r²SCAN+rVV10": 2.5, "HSE06+rVV10": 2.36, "rev-vdW-DF2": 2.39, "RPBE": 2.49}, {"member": "2%", "note": "From above the atom can stop at a height of 2.8 Å, but a way that never rises more than 0.1 eV above that leads on to a minimum that is 0.35 eV lower, in r²SCAN+rVV10 on the coarser k-mesh. So that minimum is taken as the landing.", "r²SCAN+rVV10": 1.84, "HSE06+rVV10": 1.72, "rev-vdW-DF2": 1.88, "RPBE": 1.91}, {"member": "4%", "r²SCAN+rVV10": 1.32, "HSE06+rVV10": 1.04, "rev-vdW-DF2": 1.73, "RPBE": 1.8}, {"member": "6%", "note": "In r²SCAN+rVV10 the opening holds the atom 2.0 eV more tightly than the perfect sheet does, so getting away costs more than passing.", "r²SCAN+rVV10": 0.63, "HSE06+rVV10": 0.38, "rev-vdW-DF2": 1.06, "RPBE": 1.06}], "agreement": {"margin": 0.1, "all methods": {"on_each_member's_sign": {"agree": 4, "disagree": 0}, "on_each_pair's_order": {"agree": 6, "disagree": 0}}, "HSE06+rVV10 against r²SCAN+rVV10": {"on_each_member's_sign": {"agree": 4, "disagree": 0}, "on_each_pair's_order": {"agree": 6, "disagree": 0}, "mean_difference": -0.198, "mean_absolute_difference_as_percent_of_the_mean_size": 12.6, "mean_absolute_difference_in_changes_between_members_as_percent_of_their_mean_size": 9.6}, "rev-vdW-DF2 against r²SCAN+rVV10": {"on_each_member's_sign": {"agree": 4, "disagree": 0}, "on_each_pair's_order": {"agree": 6, "disagree": 0}, "mean_difference": 0.192, "mean_absolute_difference_as_percent_of_the_mean_size": 15.7, "mean_absolute_difference_in_changes_between_members_as_percent_of_their_mean_size": 32.5}, "RPBE against r²SCAN+rVV10": {"on_each_member's_sign": {"agree": 4, "disagree": 0}, "on_each_pair's_order": {"agree": 6, "disagree": 0}, "mean_difference": 0.243, "mean_absolute_difference_as_percent_of_the_mean_size": 15.7, "mean_absolute_difference_in_changes_between_members_as_percent_of_their_mean_size": 29.9}}}, {"quantity": "the atom's binding energy in the deepest minimum that was found at the opening with the sheet's atoms in their places, from the free atom (positive where it binds), in eV", "methods_and_checks": ["Plane-wave PAW DFT in our DFT code, on a neutral, free-standing sheet. r²SCAN+rVV10 (in TaS₂ and NbS₂, rev-vdW-DF2) relaxed the minima and paths, which the learned potential PET-MAD-S 1.6 proposed, and the other functionals are single points at its structures. The barriers are unchecked, as we found no measured one for a metal's passage through a known opening. Against related measurements, mostly on supported sheets or bulk crystals, r²SCAN+rVV10 missed two of our marks. Taking a top under the free atom's energy plus 0.3 eV as passable, it gave 4 of 5 reported outcomes (3 of them inferred with DFT's help), but not the only one that was blocked, Au at bilayer silica. For K on graphene it gave a binding 46% (0.46 eV) stronger, and a height just over 7% lower, than those on graphite, against marks of 25% and 7%. It met our marks on 6 bond lengths in graphene's holes (1.2% off on average; 4 are EXAFS fits of N-doped carbon powders) and on adatoms' sites and magnetism (5 of 6 right, but not Co's site). The search can miss a lower path or minimum. A second one, with other random starts and twice the effort, moved 5 of 58 random cases' barriers by over 0.1 eV: one down by 0.4 eV (53%), and four up by 8 to 14%. Another learned potential led DFT to a barrier over 0.1 eV lower in 2 of 27 (by 4 to 5%), and to such a deeper minimum in 1 of 28 (by 7% of its binding). Cells about twice as large moved 10 barriers by 0.05 eV on average (1.5% of their mean, but 45% of the smallest), and their binding energies by up to 7%, though the cases that depend most on the k-mesh weren't among them. In 4 cases VASP, on the same structures, differed by up to 0.02 eV in the barrier (at most 8%) and up to 0.13 eV in the binding energy (29% of that one)."], "members": [{"member": "0%", "r²SCAN+rVV10": 2.6, "HSE06+rVV10": 2.92, "rev-vdW-DF2": 2.22, "RPBE": 1.76}, {"member": "2%", "r²SCAN+rVV10": 2.96, "HSE06+rVV10": 3.42, "rev-vdW-DF2": 2.63, "RPBE": 2.07}, {"member": "4%", "r²SCAN+rVV10": 3.65, "HSE06+rVV10": 4.19, "rev-vdW-DF2": 3.24, "RPBE": 2.66}, {"member": "6%", "r²SCAN+rVV10": 4.49, "HSE06+rVV10": 5.07, "rev-vdW-DF2": 4.03, "RPBE": 3.38}], "agreement": {"margin": 0.1, "all methods": {"on_each_member's_sign": {"agree": 4, "disagree": 0}, "on_each_pair's_order": {"agree": 6, "disagree": 0}}, "HSE06+rVV10 against r²SCAN+rVV10": {"on_each_member's_sign": {"agree": 4, "disagree": 0}, "on_each_pair's_order": {"agree": 6, "disagree": 0}, "mean_difference": 0.475, "mean_absolute_difference_as_percent_of_the_mean_size": 13.9, "mean_absolute_difference_in_changes_between_members_as_percent_of_their_mean_size": 13.5}, "rev-vdW-DF2 against r²SCAN+rVV10": {"on_each_member's_sign": {"agree": 4, "disagree": 0}, "on_each_pair's_order": {"agree": 6, "disagree": 0}, "mean_difference": -0.395, "mean_absolute_difference_as_percent_of_the_mean_size": 11.5, "mean_absolute_difference_in_changes_between_members_as_percent_of_their_mean_size": 6.6}, "RPBE against r²SCAN+rVV10": {"on_each_member's_sign": {"agree": 4, "disagree": 0}, "on_each_pair's_order": {"agree": 6, "disagree": 0}, "mean_difference": -0.958, "mean_absolute_difference_as_percent_of_the_mean_size": 28.0, "mean_absolute_difference_in_changes_between_members_as_percent_of_their_mean_size": 14.3}}}]}